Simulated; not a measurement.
{"material": "amorphous SiO₂/largely crystalline HfO₂ with an oxide layer of 75% Sr and 25% Y", "family": "dipole layers between amorphous silica and largely crystalline hafnia", "design": {"dopant": "Y", "codopant": "Sr", "share": 75}, "added_cations_1e14_per_cm2": {"Sr": 5.44, "Y": 1.81}, "method": "Learned potentials made this structure. NEP89 quenched the two films, and PET-MAD relaxed them, and then, with every mass set to 25 u, melted the middle of the stack at 5000 K, held it at 3200 K for 4.5 ps, cooled it to 1400 K in 9 ps and then to 100 K, and relaxed it. r²SCAN in our DFT code at 500 eV (PAW, Γ point, dipole correction) then relaxed it for up to 12 steps, towards 0.12 eV/Å. Atoms tagged 0 stayed where the potentials put them, and those tagged 2 moved as one body. The undoped stacks' and crystalline oxides' values were calculated beforehand in our DFT code, with the same PAW files. A threshold shift is the vacuum step of a blank, which is the same stack with a layer of HfO₂, less this stack's.", "check_against_measurements": {"summary": "This method missed its check against measured shifts twice. At first, against the stack with no layer, only three of La, Al, Y, Mg and Sc had the right sign, where four were asked. The blank was brought in after that, and Ti, Ta, Sr and three lanthanides were tried, the last with Y standing in for them in the melt. Differences between layers were then 0.32 V off (root mean square), where 0.25 was allowed and predicting no change gives 0.44. Against the blank, ten of the 11 shifts were too negative, and two of the three measured as positive weren't reproduced. The most negative shift was about twice the largest reported for it, and for the four new elements with negative measured shifts, differences were no better than predicting none. So the check supports a large change's direction, and not its size. Most measured doses are unknown, and two values are inferred from abstracts. The other elements, and the gap, thickness and energy, are unchecked.", "properties": {"threshold shift": {"bar": "missed, with differences between layers 0.32 V off, where 0.25 was allowed and predicting no change gives 0.44, and two of three measured positive shifts not reproduced", "least_change_taken_as_resolved": "0.75 V"}}}, "limits": "There is no silicon channel, gate metal or fixed charge, and the layer was put at the interface by hand. The potentials have no explicit long-range electrostatics. PET-MAD's energies favour large dipoles more than r²SCAN's do, so it probably exaggerates differences between layers. The slab's free faces can set its gap. The melt's height is fixed by an assumed volume for each oxide, which the added thickness mostly repeats.", "zero_of_the_shifts": "The blank only adds HfO₂ to HfO₂, which should shift nothing, yet its vacuum step lies 0.26 ± 0.05 V from that of the stack with no layer, for an unknown cause. So the zero of these shifts is unsure by about that much, and those from the blank were mostly more negative than the measured ones.", "cells": 126, "threshold_shift_V": {"mean": -1.021, "standard_error": 0.069}, "added_thickness_angstrom": {"mean": 2.497, "standard_error": 0.023}, "slab_gap_r2SCAN_plus_HSE06_opening_eV": {"mean": 4.767, "standard_error": 0.049}, "energy_per_cation_from_crystalline_oxide_eV": {"mean": -0.836, "standard_error": 0.029}, "single_cells_shifts_V": [-1.78, -1.91, -2.2, -0.6, -0.98, -1.39, -0.29, -2.14, -0.26, -0.07, -0.36, -1.67, -2.36, -2.31, -1.11, -1.53, -2.45, 0.02, -0.67, -0.64, -2.23, -1.65, -0.35, -0.35, -0.19, -1.05, -2.11, -0.19, -1.04, -2.35, -1.02, -1.06, -1.79, -1.18, -0.13, -1.93, -2.3, -1.33, -1.32, -1.74, -0.93, 0.67, -1.39, -1.9, -0.33, 0.43, -1.49, -0.22, -1.45, -0.52, -0.06, -3.17, -2.24, -0.29, -1.28, -0.63, -0.75, -1.66, -1.24, -1.52, -1.59, -0.24, -0.82, 0.84, -0.11, -0.64, -1.64, -1.12, -1.2, -1.41, 0.43, -0.4, -0.62, -1.31, -1.44, -1.95, -0.78, -1.87, 0.44, -1.09, -1.68, -0.45, -1.31, -1.3, -0.01, -0.98, 0.6, -2.05, -0.36, -0.78, -1.78, -0.18, -0.25, -0.41, -0.43, -1.6, -1.01, 0.09, -0.64, -1.09, -1.51, -0.96, -1.52, -0.43, -1.54, -1.32, -1.07, -1.94, -0.11, -0.55, -0.68, -1.74, -1.18, 0.04, -1.73, -0.3, -0.27, -0.68, -0.97, -2.32, -1.32, -1.05, -1.33, -0.16, -1.08, -0.82], "report": "Means over 126 cells, each ± its standard error. Learned potentials melted, quenched and relaxed them, and r²SCAN relaxed their middles further.\nLeft out: 2 because the gap was under 0.2 eV.\nThreshold shift from the blank: −1.02 ± 0.07 V. Single cells scatter by 0.77 V, with quartiles of −1.58, −1.05 and −0.37 V.\nThat is a dipole of −0.37 ± 0.03 D for each added cation, counted positive where the hafnia's side is positive.\nFrom the stack with no layer, the shift would be −0.76 ± 0.08 V. The check against measurements didn't settle which zero is better.\nFormal ionic charges on the same atoms, with no electronic screening, would give −0.84 ± 0.28 V from the blank.\nIn 4 of the cells, HSE06 at fixed atoms moves the shift by −0.02 ± 0.02 V. That isn't included.\nMeasured with Sr alone, in other stacks: the most negative of five caps of unknown dose (Kirsch et al., Applied Physics Letters, 2008), whose shifts were 0.25 to 0.6 V in size (Sivasubramani et al., VLSI Symposium 2007).\nMeasured with Y alone, in other stacks: −0.14 V for 0.1 nm of its oxide, and −0.22 V for 0.7 nm (Zheng et al., IEEE Transactions on Electron Devices, 2022).\nSr: effective coordination number 5.2, with Sr–O bonds of 2.52 Å. Of its oxygens, 55% also bind Si and 53% Hf. Its depths have a standard deviation of 2.2 Å.\nY: effective coordination number 5.2, with Y–O bonds of 2.25 Å. Of its oxygens, 45% also bind Si and 58% Hf. Its depths have a standard deviation of 2.0 Å.\nAgainst the stack with no layer, Si–O–Si bridges change by −2.0 ± 0.2 a cell, and oxygens on just one Si by +4.1 ± 0.4. Against the blank, whose HfO₂ itself opens about two bridges, they change by +0.1 ± 0.2 and +0.0 ± 0.4.\nThickness added to the stack with no layer: +2.50 ± 0.02 Å. The melt was held 2.60 Å taller, by an assumed 35.8 Å³ for each added cation with its oxygen, so this thickness mostly repeats an input.\nGap of the whole slab: 4.77 ± 0.05 eV, against 5.09 in the blank. It is r²SCAN's mean of 3.78 eV, plus the 0.99 eV that HSE06 adds in 4 of the cells.\nIn r²SCAN the highest filled state lies 95% on O, with 28% in the two unmelted outer layers. In r²SCAN the lowest empty state lies 55% on O, 25% on Hf, 12% on Si, 6% on Sr, with 54% in the two unmelted outer layers. A state's shares are as our DFT code divides it among the atoms, and another division would give other shares.\nEnergy to take in a cation from SrO (space group 225, relaxed in r²SCAN in VASP) and Y₂O₃ (space group 206, relaxed in r²SCAN in VASP): −0.84 ± 0.03 eV. It includes what the fast quench leaves in the glass.\nr²SCAN's root mean square force on the melted atoms was 0.24 eV/Å before it relaxed them. The largest force left in a cell has a median of 0.10 eV/Å, and is at most 2.29.", "run_times": ["melt and quench of 2 cells with the learned potential PET-MAD, 64 runs (161 atoms): 2,506 to 7,075 s each on 4 vCPUs (AMD EPYC, Intel Xeon).", "r²SCAN relaxation in our DFT code, 128 runs (161 atoms): 135 to 1,122 s each on 16 vCPUs (AMD EPYC, Intel Xeon).", "HSE06 single point in our DFT code, 4 runs (161 atoms): 545 to 1,214 s each on 16 vCPUs (AMD EPYC, Intel Xeon)."]}